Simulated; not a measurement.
{"material": "Pd(111) on RuSi(110) (caesium chloride structure)", "family": "metal films on ceramics with which they would react", "design": {"metal": "Pd(111)", "substrate": "RuSi(110)"}, "interface": "Pd(111) on RuSi(110) (caesium chloride structure)", "metal_structure": "fcc", "model": "A clean film on a clean face, at 0 K. It is strained to a common cell with at least six of its atoms to a layer, and never to a smaller one or a multiple of that, even where the two lattices match, so it usually meets the face at many different sites. The work of adhesion is the work to part them, or twice the metal's surface energy if that is less. The contact angle follows from it by the Young–Dupré equation.", "method": "r²SCAN+rVV10 with PAW at 450 eV, in the DFT code. The learned potential PET-MAD searched for the face's reconstruction and the film's placing, and DFT relaxed the lowest that it found, with the ceramic's lower half held and the film's outer layers rigid. There is no dipole correction. Each material's crystal and surface energy, and an insulator's band edges, were calculated once beforehand, and aren't among this design's timed runs.", "check_against_measurements": {"summary": "This method failed its check. On 45 pairs that would react, changes in the work of adhesion were 1.3 J/m² from those of liquid drops, mostly read at second hand, where 0.45 was allowed and predicting none gives 0.94. Under half of the large changes had the right sign. The drops' works were divided by 0.78, for temperature. A real drop lies on the products of its reaction, while this film lies on the unreacted crystal. The angle was not scored, and the height and any barrier are unchecked.", "properties": {}}, "work_of_adhesion_J_per_m2": 3.78, "work_to_part_J_per_m2": 4.0, "work_to_part_before_sides_relax_J_per_m2": 4.1, "work_to_part_by_PET_MAD_J_per_m2": 3.58, "given_back_as_sides_relax_J_per_m2": {"film": 0.06, "ceramic": 0.04}, "contact_angle_degrees": 0, "metal_surface_energy_J_per_m2": 1.89, "ceramic_surface_energy_mean_of_both_faces_J_per_m2": 2.08, "first_layer_above_highest_ceramic_atom_angstrom": 2.01, "first_layer_to_nearest_ceramic_atom": {"Pd–Si": {"least_angstrom": 2.4, "mean_angstrom": 2.52, "film_atoms": 13, "film_atoms_near_the_least": 12, "near_means_within_angstrom": 0.35}, "Pd–Ru": {"least_angstrom": 2.67, "mean_angstrom": 2.73, "film_atoms": 13, "film_atoms_near_the_least": 13, "near_means_within_angstrom": 0.35}}, "in_the_top_angstrom_of_a_cell_of_the_bare_face": "1 Si and 1 Ru", "area_angstrom2": 83.7, "film_principal_strains": [0.0057, -0.0235], "angle_as_laid_between_film_shortest_in_plane_bond_and_face_shortest_repeat_degrees": 6.7, "k_mesh": [4, 2, 1], "crystals": ["RuSi is indexed in Pm-3m, with a = 2.908 Å, as DFT relaxed it. It started from the Materials Project's entry mp-381, which PET-MAD relaxed first."], "structure_relaxed_by_PET_MAD": {"cell_angstrom": [[-4.113, -5.816, 0.0], [8.225, -8.724, 0.0], [0.0, 0.0, 26.251]], "elements": ["Si", "Si", "Si", "Si", "Si", "Si", "Si", "Ru", "Ru", "Ru", "Ru", "Ru", "Ru", "Ru", "Si", "Si", "Si", "Si", "Si", "Si", "Si", "Ru", "Ru", "Ru", "Ru", "Ru", "Ru", "Ru", "Si", "Si", "Si", "Si", "Si", "Si", "Si", "Ru", "Ru", "Ru", "Ru", "Ru", "Ru", "Ru", "Si", "Si", "Si", "Si", "Si", "Si", "Si", "Ru", "Ru", "Ru", "Ru", "Ru", "Ru", "Ru", "Pd", "Pd", "Pd", "Pd", "Pd", "Pd", "Pd", "Pd", "Pd", "Pd", "Pd", "Pd", "Pd", "Pd", "Pd", "Pd", "Pd", "Pd", "Pd", "Pd", "Pd", "Pd", "Pd", "Pd", "Pd", "Pd", "Pd", "Pd", "Pd", "Pd", "Pd", "Pd", "Pd", "Pd", "Pd", "Pd", "Pd", "Pd", "Pd", "Pd", "Pd", "Pd", "Pd", "Pd", "Pd", "Pd", "Pd", "Pd", "Pd", "Pd", "Pd", "Pd"], "positions_angstrom": [[2.059, -10.175, 5.5], [2.059, -7.267, 5.5], [-2.054, -7.267, 5.5], [2.059, -4.359, 5.5], [-2.054, -4.359, 5.5], [6.172, -10.175, 5.5], [6.172, -7.267, 5.5], [4.114, -11.634, 5.63], [4.114, -8.726, 5.63], [0.001, -8.726, 5.63], [4.114, -5.818, 5.63], [0.001, -5.818, 5.63], [0.001, -2.909, 5.63], [0.001, -0.001, 5.63], [4.113, -10.178, 7.602], [4.113, -7.27, 7.602], [0.0, -7.27, 7.602], [4.113, -4.362, 7.602], [0.0, -4.362, 7.602], [0.0, -1.454, 7.602], [4.113, -13.086, 7.602], [2.056, -11.632, 7.602], [2.056, -8.724, 7.602], [2.056, -2.908, 7.602], [2.056, -5.816, 7.602], [-2.056, -5.816, 7.602], [-2.056, -2.908, 7.602], [6.169, -8.724, 7.602], [2.051, -10.179, 9.648], [2.041, -7.283, 9.649], [-2.054, -7.268, 9.698], [2.05, -4.371, 9.663], [-2.051, -4.356, 9.697], [6.181, -10.161, 9.663], [6.179, -7.254, 9.648], [4.105, -11.629, 9.62], [4.108, -8.724, 9.602], [0.007, -8.727, 9.612], [4.117, -5.819, 9.601], [-0.002, -5.813, 9.623], [-0.0, -2.903, 9.636], [0.001, 0.004, 9.632], [4.106, -10.17, 11.794], [4.107, -7.269, 11.754], [0.022, -7.299, 11.9], [0.005, -10.186, 11.813], [0.014, -4.367, 11.847], [-0.005, -1.429, 11.85], [4.098, -13.057, 11.886], [2.034, -11.609, 11.618], [2.071, -8.753, 11.611], [2.085, -2.951, 11.598], [2.081, -5.869, 11.59], [-2.051, -5.803, 11.629], [-2.08, -2.845, 11.61], [6.138, -8.661, 11.602], [8.063, -20.467, 13.75], [8.329, -23.195, 13.735], [5.174, -16.647, 13.933], [5.51, -19.288, 13.913], [5.833, -21.981, 13.936], [10.257, -18.917, 13.97], [2.338, -12.954, 13.949], [2.657, -15.661, 13.914], [2.985, -18.314, 13.939], [7.434, -15.12, 13.975], [7.76, -17.77, 13.868], [4.509, -11.364, 13.835], [4.836, -14.023, 13.951], [8.674, -19.043, 16.214], [8.972, -21.728, 16.189], [5.827, -15.241, 16.255], [6.157, -17.916, 16.224], [6.476, -20.595, 16.204], [6.786, -23.289, 16.206], [2.974, -11.452, 16.218], [3.276, -14.139, 16.235], [3.601, -16.809, 16.235], [3.937, -19.481, 16.249], [8.372, -16.356, 16.244], [1.059, -15.686, 16.19], [5.5, -12.552, 16.232], [9.324, -17.591, 18.505], [9.641, -20.275, 18.505], [6.477, -13.788, 18.505], [6.793, -16.472, 18.505], [7.11, -19.157, 18.505], [7.426, -21.841, 18.505], [3.63, -9.985, 18.505], [3.946, -12.67, 18.505], [4.262, -15.354, 18.505], [4.579, -18.038, 18.505], [4.895, -20.723, 18.505], [1.732, -14.236, 18.505], [2.048, -16.92, 18.505], [8.059, -20.425, 20.751], [8.375, -23.109, 20.751], [5.212, -16.622, 20.751], [5.528, -19.306, 20.751], [5.844, -21.99, 20.751], [10.273, -18.859, 20.751], [2.364, -12.819, 20.751], [2.681, -15.503, 20.751], [2.997, -18.188, 20.751], [7.426, -15.056, 20.751], [7.742, -17.74, 20.751], [4.579, -11.253, 20.751], [4.895, -13.937, 20.751]]}, "structure_relaxed_by_DFT": {"cell_angstrom": [[-4.113, -5.816, 0.0], [8.225, -8.724, 0.0], [0.0, 0.0, 26.251]], "elements": ["Si", "Si", "Si", "Si", "Si", "Si", "Si", "Ru", "Ru", "Ru", "Ru", "Ru", "Ru", "Ru", "Si", "Si", "Si", "Si", "Si", "Si", "Si", "Ru", "Ru", "Ru", "Ru", "Ru", "Ru", "Ru", "Si", "Si", "Si", "Si", "Si", "Si", "Si", "Ru", "Ru", "Ru", "Ru", "Ru", "Ru", "Ru", "Si", "Si", "Si", "Si", "Si", "Si", "Si", "Ru", "Ru", "Ru", "Ru", "Ru", "Ru", "Ru", "Pd", "Pd", "Pd", "Pd", "Pd", "Pd", "Pd", "Pd", "Pd", "Pd", "Pd", "Pd", "Pd", "Pd", "Pd", "Pd", "Pd", "Pd", "Pd", "Pd", "Pd", "Pd", "Pd", "Pd", "Pd", "Pd", "Pd", "Pd", "Pd", "Pd", "Pd", "Pd", "Pd", "Pd", "Pd", "Pd", "Pd", "Pd", "Pd", "Pd", "Pd", "Pd", "Pd", "Pd", "Pd", "Pd", "Pd", "Pd", "Pd", "Pd", "Pd", "Pd"], "positions_angstrom": [[2.059, -10.175, 5.5], [2.059, -7.267, 5.5], [-2.054, -7.267, 5.5], [2.059, -4.359, 5.5], [-2.054, -4.359, 5.5], [6.172, -10.175, 5.5], [6.172, -7.267, 5.5], [4.114, -11.634, 5.63], [4.114, -8.726, 5.63], [0.001, -8.726, 5.63], [4.114, -5.818, 5.63], [0.001, -5.818, 5.63], [0.001, -2.909, 5.63], [0.001, -0.001, 5.63], [4.113, -10.178, 7.602], [4.113, -7.27, 7.602], [0.0, -7.27, 7.602], [4.113, -4.362, 7.602], [0.0, -4.362, 7.602], [0.0, -1.454, 7.602], [4.113, -13.086, 7.602], [2.056, -11.632, 7.602], [2.056, -8.724, 7.602], [2.056, -2.908, 7.602], [2.056, -5.816, 7.602], [-2.056, -5.816, 7.602], [-2.056, -2.908, 7.602], [6.169, -8.724, 7.602], [2.053, -10.178, 9.633], [2.04, -7.279, 9.634], [-2.058, -7.267, 9.662], [2.043, -4.368, 9.645], [-2.05, -4.357, 9.66], [6.184, -10.167, 9.642], [6.181, -7.259, 9.633], [4.103, -11.624, 9.601], [4.107, -8.723, 9.584], [0.007, -8.736, 9.599], [4.118, -5.823, 9.585], [-0.0, -5.822, 9.598], [0.001, -2.906, 9.597], [-0.0, 0.009, 9.602], [4.107, -10.189, 11.737], [4.112, -7.267, 11.69], [0.021, -7.291, 11.866], [0.007, -10.166, 11.756], [0.008, -4.368, 11.835], [-0.006, -1.429, 11.841], [4.096, -13.067, 11.848], [2.034, -11.613, 11.61], [2.077, -8.742, 11.604], [2.068, -2.925, 11.577], [2.078, -5.847, 11.575], [-2.053, -5.806, 11.589], [-2.066, -2.874, 11.579], [6.142, -8.684, 11.582], [8.062, -20.466, 13.681], [8.328, -23.197, 13.666], [5.175, -16.653, 13.927], [5.497, -19.299, 13.91], [5.828, -21.984, 13.947], [10.26, -18.919, 13.985], [2.347, -12.951, 13.952], [2.675, -15.64, 13.909], [2.998, -18.292, 13.924], [7.429, -15.117, 13.93], [7.754, -17.772, 13.821], [4.522, -11.361, 13.79], [4.854, -14.018, 13.915], [8.664, -19.041, 16.167], [8.963, -21.72, 16.131], [5.827, -15.231, 16.211], [6.154, -17.91, 16.188], [6.472, -20.589, 16.165], [6.781, -23.285, 16.168], [2.975, -11.451, 16.182], [3.28, -14.138, 16.201], [3.6, -16.806, 16.207], [3.933, -19.481, 16.214], [8.365, -16.355, 16.202], [1.05, -15.676, 16.132], [5.494, -12.543, 16.183], [9.324, -17.596, 18.45], [9.641, -20.281, 18.45], [6.477, -13.793, 18.45], [6.793, -16.478, 18.45], [7.11, -19.162, 18.45], [7.426, -21.846, 18.45], [3.63, -9.99, 18.45], [3.946, -12.675, 18.45], [4.262, -15.359, 18.45], [4.579, -18.044, 18.45], [4.895, -20.728, 18.45], [1.732, -14.241, 18.45], [2.048, -16.925, 18.45], [8.059, -20.43, 20.697], [8.375, -23.114, 20.697], [5.212, -16.627, 20.697], [5.528, -19.311, 20.697], [5.844, -21.996, 20.697], [10.273, -18.864, 20.697], [2.364, -12.824, 20.697], [2.681, -15.508, 20.697], [2.997, -18.193, 20.697], [7.426, -15.061, 20.697], [7.742, -17.745, 20.697], [4.579, -11.258, 20.697], [4.895, -13.942, 20.697]]}, "work_of_adhesion_is_capped": "The calculated work to part is larger than the metal's own work of cohesion, so the work of adhesion is the latter. The work to part is the interface's, and a margin of under about 0.1 J/m² doesn't settle which would break first.", "notes_on_the_results": {"warnings": ["By PET-MAD's energies of known phases, these two would react, by 0.21 eV an atom. This is their contact before any new phase has grown."]}, "run_times": ["search of a film's placings with PET-MAD (108 atoms): 74 s on 16 vCPUs (AMD EPYC).", "r²SCAN+rVV10 relaxation of a slab, 5 runs (52 to 108 atoms): 70 to 335 s each on 16 vCPUs (Intel Xeon)."]}